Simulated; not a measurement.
{"formula": "Rb2Cd(CO3)2", "space_group": "R-3m", "property": "lattice thermal conductivity", "of": {"temperature_K": 600}, "method": {"name": "the phonons' Boltzmann equation with three-phonon, four-phonon and isotope scattering, and wave-like tunnelling between branches, on forces from r²SCAN", "program": "The DFT code, phono3py 4.13 and FourPhonon 1.3, with our own scripts for the force constants", "known_error": "In our tests near 300 K, some in PBEsol, crystals that were too anharmonic for this method or had imaginary modes came out at 0.3 to 4 times the measured value."}, "notes": ["The crystal is taken as perfectly ordered, and any mixing of its elements on one kind of site, as in a solid solution, would usually lower the conductivity, and greatly if their masses differ widely.", "Wavevectors q are in the reciprocal axes of the conventional cell.", "The remaining notes are on the crystal's structure and ground state.", "The gap in r²SCAN is typically 20 to 30% too narrow, by our tests."], "caution": "Some of these results are doubtful; see the notes after them.", "values": {"conductivity_W_per_m_K": null}, "structure": {"cell": {"a": 5.425, "c": 18.507}, "sites": [["Rb", "6c", 0, 0, 0.2093], ["Cd", "3a", 0, 0, 0], ["C", "6c", 0, 0, 0.4059], ["O", "18h", 0.1374, 0.8626, 0.5924]], "relaxed_in": "r²SCAN", "starting_structure": "a calculated one, made by putting other elements into a structure from the Materials Project or the Crystallography Open Database and relaxing it with the learned potential PET-OMat"}, "ground_state": {"method": "r²SCAN", "program": "dft", "energy_above_hull_meV_per_atom": 9, "magnetic_order": "none"}, "notes_on_the_results": {"notes": ["The conductivity isn't settled, since at 600 K the calculated widths of its phonons are on average 27.3% of their frequencies, counting none as over 100%, and we trust this perturbation theory only up to 8%. Without four-phonon scattering, whose calculated rates are unsure once they are so high, the mean width would be 8.5%. The fitted force constants give no imaginary phonon.", "The solution itself came to 0.75 W/(m K), as a mean over directions. That and the figures below may be far off, and count as no values. In our tests, crystals that were too anharmonic mostly came out at 0.4 to 0.9 times their measured conductivities, but CuI at 4 times. The force constants were fitted to the forces in 92 randomly displaced supercells, with Born charges found by perturbation theory with r²SCAN.", "By direction, the solution came to 0.94 W/(m K) in the plane of a and b, and 0.36 along c.", "The heat capacity is 2.48 MJ/(m³ K). In displacements as large as classical thermal motion's, the cubic forces are 21% of the harmonic ones. The strongest bonds set that figure, which says little of a loosely held atom. Over all the modes, most of which carry little heat, the phonons' widths are on average 27.3% of their frequencies, and would be 8.5% without four-phonon scattering. Four-phonon collisions make 57% of the scattering of those that carry the heat.", "Half of the heat is carried by phonons below 52 cm⁻¹, and nine tenths below 217, in a spectrum that reaches 1523 and whose widest gap runs from 292 to 664. Half is carried by free paths of over 1.0 nm, in modes that hold 2.0% of the heat capacity. Half is carried by phonons that are faster than 2.1 km/s, and half by those that live longer than 0.65 ps. These medians follow whichever modes still carry the heat, so more scattering can raise them. Those figures are of the mean over directions. In the worst one, half of the heat is carried by modes that hold 0.53% of the heat capacity, and the carriers' velocities have a median component that way of 1.3 km/s, and their lifetimes a median of 0.95 ps. In the best, those are 1.3%, 1.6 km/s and 0.60 ps.", "By frequency, in steps of 100 cm⁻¹ from zero, the shares of the heat are 71, 16, 6, 0, 0, 0 and 3%, with 3% above 700. By branch, counted from the lowest at each wavevector, the first 6 carry 11, 23, 25, 2, 5 and 5%, and the other 27 together 28%.", "These are the 8 modes with the largest shares of the heat on this mesh of 729 wavevectors, each with its number of equivalent wavevectors, its frequency, speed and lifetime, and their joint share: branch 3 at q = (1/9, 0, 1/3), ×6, 44 cm⁻¹, 4.8 km/s, 2.0 ps, 6.0%; branch 3 at q = (1/9, 0, 0), ×6, 41 cm⁻¹, 4.9 km/s, 1.5 ps, 5.8%; branch 3 at q = (0, 0, 1/3), ×2, 19 cm⁻¹, 3.2 km/s, 8.5 ps, 3.6%; branch 2 at q = (0, 1/9, 1/3), ×6, 24 cm⁻¹, 2.6 km/s, 3.2 ps, 2.8%; branch 3 at q = (1/9, 0, 2/3), ×6, 50 cm⁻¹, 4.0 km/s, 1.6 ps, 2.6%; branch 2 at q = (1/9, 0, 0), ×6, 21 cm⁻¹, 2.6 km/s, 1.9 ps, 2.1%; branch 3 at q = (0, 1/9, 1/3), ×6, 42 cm⁻¹, 4.5 km/s, 0.74 ps, 2.0%; branch 2 at q = (1/9, 1/9, 1/3), ×12, 38 cm⁻¹, 2.7 km/s, 1.1 ps, 1.7%. The modes nearest Γ also stand for the longer waves that the mesh misses, so their shares, and those of the lowest frequencies, depend on the mesh. The four-phonon rates are sampled at random, so the lifetime and share of a mode that is scattered mostly that way can be far off.", "It would be 72% higher without four-phonon scattering, the same with one isotope of each element, and the same by relaxation times, which treat every collision as resisting the flow. Tunnelling between modes gives 65% of it, or 0.49 W/(m K), which is left out of the shares of the heat above. Our own correction for the longest sound waves, which phono3py's mesh samples poorly, gives 4% of the conductivity. In grains of 100 nm, whose walls scatter every phonon, it is 0.74 W/(m K), or 99% as much. That includes 0.49 W/(m K) of tunnelling, which was calculated again with the walls' scattering added to the modes' widths. Of the heat in those grains, tunnelling aside, half is carried below 54 cm⁻¹ and nine tenths below 220, and the lowest three branches carry 58%. With tunnelling, the conductivity within such a grain is 0.93 W/(m K) along a, 0.93 along b and 0.35 along c. Tunnelling isn't calculated again for the mean values without four-phonon scattering and with one isotope of each element, but is held at 0.49 W/(m K).", "By the fitted force constants, the lowest optical mode at Γ is 67 cm⁻¹, moving the atoms mostly perpendicular to c, with 49% of its kinetic energy on O and 44% on Rb; and the lowest mode of the waves that double the cell, at q = (0, 0, 3/2), is 33 cm⁻¹, moving the atoms mostly perpendicular to c, with 58% of its kinetic energy on Rb and 36% on O. Under 40 cm⁻¹ the fit can be off by tens of cm⁻¹, and can hide a weak instability. A mode can be low because its atoms are heavy, so these shares needn't show which atom is held most loosely.", "At 600 K its phonons are strongly damped. Heat then also shifts their frequencies, which is left out, and can change the value by a third or more. The widths and the four-phonon share may be too high, and the conductivity too low, since the crystal has stiff bonds, with phonons up to 1523 cm⁻¹, and where such bonds swing, as in a molecular ion, this method can overstate four-phonon scattering.", "A separate calculation of its harmonic spectrum, by frozen waves, found no imaginary mode at its own wavevectors."]}, "run_times": {"this_property": ["Drawing of randomly displaced supercells: 2 s on 4 vCPUs (AMD EPYC).", "r²SCAN single point, 84 runs: from 11 s (33 atoms, 9 k-points) to 49 s (55 atoms, 6 k-points) on 4 vCPUs (Intel Xeon), summing to 31 min.", "r²SCAN single point, 12 runs (55 atoms): from 7 s to 19 s (both of those: 2×2×2 k-mesh) on 16 vCPUs, summing to 2.3 min.", "r²SCAN DFPT permittivity and Born charges with their ground state (11 atoms, 108 k-points, further k-points of its own for the field's response): 10 s on 16 vCPUs (AMD EPYC).", "phono3py and FourPhonon, phonon Boltzmann transport with three-phonon scattering and randomly sampled four-phonon processes, after a fit of force constants to given forces (11 atoms, 729 three-phonon q-points): 2.6 min on 16 vCPUs (AMD EPYC).", "Together these used 3.5 vCPU-hours."]}}